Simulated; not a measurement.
{"formula": "C14H12MnNO3", "space_group": "P-1", "property": "effective masses", "method": {"name": "r²SCAN+rVV10 without spin–orbit coupling or phonons, as the bare bands' conductivity masses, averaged over each edge's carriers at 300 K", "program": "The DFT code and BoltzTraP2 26.3.1"}, "notes": ["A carrier's mass is the harmonic mean over directions.", "The distance to the next band is the least at one k-point, among the states within 0.1 eV of the edge.", "A density-of-states mass gives the effective density of states at 300 K, and can lie under the conductivity mass where a band isn't parabolic.", "Values are capped at 50 mₑ. A heavier mass is only rough, and the interpolation's noise can make it far too light.", "Coordinates of k are in the reciprocal axes of the conventional cell.", "The remaining notes are on the crystal's structure and ground state.", "In a crystal of molecules, the gap in r²SCAN+rVV10 was typically 35 to 45% narrower than by G₀W₀ in our tests."], "caution": "Some of these results are doubtful; see the notes after them.", "structure": {"cell": {"a": 6.826, "b": 7.001, "c": 13.076, "alpha": 80.15, "beta": 81.41, "gamma": 89.2}, "sites": [["N", "2i", 0.2221, 0.2237, 0.1569], ["H", "2i", 0.0156, 0.059, 0.3618], ["H", "2i", 0.0653, 0.6085, 0.143], ["H", "2i", 0.096, 0.9595, 0.1391], ["H", "2i", 0.1331, 0.3281, 0.0088], ["H", "2i", 0.1621, 0.1607, 0.7113], ["H", "2i", 0.214, 0.7918, 0.4603], ["H", "2i", 0.2286, 0.9462, 0.2477], ["H", "2i", 0.3069, 0.4766, 0.0487], ["H", "2i", 0.3233, 0.1816, 0.5279], ["H", "2i", 0.3478, 0.491, 0.4043], ["H", "2i", 0.3584, 0.9726, 0.1191], ["H", "2i", 0.3837, 0.256, 0.0075], ["Mn", "2i", 0.2403, 0.6775, 0.7547], ["C", "2i", 0.0023, 0.7917, 0.6727], ["C", "2i", 0.0233, 0.4996, 0.2116], ["C", "2i", 0.0931, 0.3039, 0.2268], ["C", "2i", 0.0837, 0.4658, 0.6901], ["C", "2i", 0.0999, 0.6467, 0.6182], ["C", "2i", 0.1694, 0.2969, 0.6569], ["C", "2i", 0.1998, 0.6554, 0.5144], ["C", "2i", 0.2253, 0.014, 0.1667], ["C", "2i", 0.2626, 0.3273, 0.0498], ["C", "2i", 0.2441, 0.7852, 0.8668], ["C", "2i", 0.2591, 0.3095, 0.5551], ["C", "2i", 0.2738, 0.4878, 0.484], ["C", "2i", 0.4134, 0.4987, 0.7933], ["C", "2i", 0.4283, 0.8377, 0.6809], ["O", "2i", 0.2498, 0.8553, 0.9406], ["O", "2i", 0.4492, 0.0573, 0.3674], ["O", "2i", 0.4744, 0.6211, 0.1849]], "relaxed_in": "r²SCAN+rVV10", "starting_structure": "a measured one from the Crystallography Open Database"}, "values": {"electron_mass_mₑ": 20, "electron_masses_by_direction_mₑ": {"at 2° from a": 11, "at 10° from b": 27, "at 10° from the normal to the ab plane": "over 50"}, "electron_density_of_states_mass_mₑ": 12, "effective_density_of_conduction_states_at_300_K_per_cm3": 9.8e+20, "conduction_bottom_at": "zone-boundary point k = (0.5, 0, 0.5)", "distance_to_the_next_conduction_band_eV": 0.01, "hole_mass_mₑ": 10, "hole_masses_by_direction_mₑ": {"at 4° from [10−1]": 5.9, "at 24° from a": 8.6, "normal to the ac plane": "over 50"}, "hole_density_of_states_mass_mₑ": 11, "effective_density_of_valence_states_at_300_K_per_cm3": 8.8e+20, "valence_top_at": "near k = (0.11, −0.22, 0.42)", "distance_to_the_next_valence_band_eV": 0.0}, "ground_state": {"method": "r²SCAN+rVV10", "program": "dft", "energy_above_hull_meV_per_atom": 242, "magnetic_order": "none"}, "notes_on_the_results": {"notes": ["Electrons, whose edge lies at the zone-boundary point k = (0.5, 0, 0.5): 11.1 mₑ at 2° from a, 26.6 at 10° from b and 53 at 10° from the normal to the ab plane, with a harmonic mean of 20.5. Their density-of-states mass, with all bands and valleys, is 11.5 mₑ. At the edge's own wavevector, the next band lies 0.11 eV higher. Among the states within 0.1 eV of the edge, that vertical distance falls to about 0.01 eV.", "Holes, whose edge lies at a point near k = (0.11, −0.22, 0.42): 5.90 mₑ at 4° from [10−1], 8.55 at 24° from a and 120 normal to the ac plane, with a harmonic mean of 10.2. Their density-of-states mass, with all bands and valleys, is 10.7 mₑ. At the edge's own wavevector, the next band lies 0.12 eV lower. Among the states within 0.1 eV of the edge, that vertical distance falls to zero.", "HSE06 puts the valence top at zone-boundary point k = (0.5, 0, 0.5), so the holes' masses may differ from these.", "The remaining notes are on the crystal's structure and ground state.", "Its volume ends 5% smaller than in the measured structure from which it began. The calculation leaves out thermal and zero-point expansion."], "on_the_method": {"known_error": "We have no test on crystals of molecules or on bands as narrow as its electrons' and holes', whose masses depend strongly on the functional, and whose real carriers often hop as small polarons."}}, "run_times": {"this_property": ["r²SCAN+rVV10 single point with band energies, 6 runs (62 atoms, 18 k-points): from 5 s (bands at 2 k-points) to 2.0 min (bands at 293 k-points) on 16 vCPUs, summing to 5.4 min.", "BoltzTraP2, band interpolation and Boltzmann transport (62 atoms, 9 bands, 474 irreducible k-points): 8 s on 4 vCPUs (AMD EPYC).", "Together these used 87 vCPU-minutes."]}}